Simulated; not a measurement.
{"material": "amorphous Hf₀.₉Si₀.₁O₂ on 4H-SiC", "family": "amorphous insulators on GaN and silicon carbide", "design": {"channel": "4H-SiC", "host": "Hf", "guest": "Si", "share": 0.1, "nitrogen": 0}, "what": "one cell of amorphous Hf₀.₉Si₀.₁O₂", "formula": "Hf30O66Si3", "method": "Quenched from the melt with the learned potential PET-MAD, which also gave the vibrations, and relaxed with its cell in r²SCAN (our DFT code). The gap with vibrations is from one snapshot, so its difference from the gap at rest is noisy. A gap is at Γ. It passes over one filled level for every 20 anions, and up to as many empty ones that are spread over fewer than ten atoms. The optical permittivity is from r²SCAN in VASP.", "check_against_measurements": {"summary": "Barriers for holes were compared with 18 photoemission values from three groups, mostly of simple oxides on GaN. A change of insulator within one group's values was 0.63 eV off, against 1.03 eV for predicting no change, but among the metal oxides alone it was hardly better than predicting no change. Barriers for electrons failed the same check (1.6 eV off, no better than no change), and oxynitrides, the interface's own dipole and the other properties are unchecked.", "properties": {"barrier for holes": {"bar": "missed, with an error in a change of 0.63 eV, where 0.5 was allowed and predicting no change gives 1.03", "least_change_taken_as_resolved": "0.65 eV"}}, "failed": {"barrier for electrons": "an error in a change of 1.63 eV, against a bar of 0.50 and 1.60 for predicting no change"}}, "known_limit": "Against 12 measured cases on GaN and SiC, ten of this method's conduction edges were within about 0.8 eV, as often high as low. MgO's was about 3 eV too low, and that of an oxide of Al and Ti 1.5 eV too high. So a change in the barrier for electrons between insulators was no better than predicting none.", "caveats": ["By our own rule, a cell is partly crystallised if its cations' strongest Bragg peak is over half a perfect crystal's. Glassy ones have 0.15 to 0.4 of it, and some lie between.", "The hybrid's gaps of these glasses can miss those of real films by about 2 eV either way. Silica's is 9.9 eV against a measured 8.9 (Afanas'ev and Stesmans, 2000), and MgO's barriers on GaN are 2.3 eV for holes and 0.1 for electrons, against a measured 1.2 and 2.8 (Supardan and colleagues, 2019)."], "quench_ps": 13.8, "partly_crystallised": false, "density_g_cm3": 7.673, "optical_permittivity_zz": 3.608, "gap_ev": {"r2scan": 4.45, "hse06": 5.526, "dielectric_dependent_pbe0": 6.54, "dielectric_dependent_pbe0_with_vibrations": 6.087}, "cations": {"Hf": {"anions_around": 6.067, "median_bond_angstrom": 2.095}, "Si": {"anions_around": 4.0, "median_bond_angstrom": 1.628}}, "largest_force_left_ev_angstrom": 0.049, "structure_from_learned_potential": {"lattice_angstrom": [[11.205, 0.0, 0.0], [0.0, 11.205, 0.0], [0.0, 0.0, 11.205]], "sites_fractional": [["Hf", 0.7142, 0.4868, 0.6663], ["O", 0.878, 0.4241, 0.6339], ["O", 0.3253, 0.5495, 0.8954], ["O", 0.3095, 0.0105, 0.8454], ["Hf", 0.3035, 0.8866, 0.4373], ["Hf", 0.7257, 0.6295, 0.914], ["Hf", 0.3808, 0.2236, 0.4041], ["Hf", 0.3809, 0.548, 0.5777], ["O", 0.9073, 0.6209, 0.8824], ["O", 0.6729, 0.9304, 0.1331], ["O", 0.6837, 0.6591, 0.7283], ["Hf", 0.1152, 0.6549, 0.3927], ["O", 0.3885, 0.3676, 0.5392], ["O", 0.1378, 0.8442, 0.363], ["O", 0.1667, 0.4251, 0.0922], ["Hf", 0.9905, 0.9595, 0.3697], ["Hf", 0.346, 0.0237, 0.681], ["O", 0.765, 0.0924, 0.5789], ["Hf", 0.736, 0.3107, 0.9708], ["O", 0.7783, 0.6394, 0.0875], ["O", 0.8893, 0.5985, 0.3173], ["O", 0.6769, 0.827, 0.5123], ["O", 0.173, 0.5867, 0.2388], ["O", 0.474, 0.0849, 0.0614], ["O", 0.2227, 0.5264, 0.6814], ["Hf", 0.5676, 0.7673, 0.6442], ["O", 0.9265, 0.881, 0.522], ["O", 0.7361, 0.8099, 0.9362], ["Hf", 0.823, 0.7287, 0.4432], ["Hf", 0.0304, 0.9232, 0.6585], ["Hf", 0.2451, 0.6692, 0.7932], ["O", 0.7151, 0.4539, 0.8532], ["O", 0.5103, 0.6467, 0.5035], ["O", 0.2456, 0.2019, 0.9981], ["Hf", 0.4863, 0.4572, 0.8949], ["Hf", 0.9044, 0.4595, 0.4536], ["O", 0.8387, 0.2414, 0.8243], ["Hf", 0.1948, 0.352, 0.7283], ["O", 0.3589, 0.3175, 0.7944], ["O", 0.5594, 0.2835, 0.9067], ["Hf", 0.8777, 0.2413, 0.2229], ["O", 0.1684, 0.6857, 0.9676], ["O", 0.8798, 0.8351, 0.3037], ["O", 0.7512, 0.5643, 0.5036], ["O", 0.4147, 0.5954, 0.1895], ["Si", 0.9054, 0.115, 0.8567], ["Hf", 0.503, 0.2799, 0.6681], ["O", 0.7262, 0.1906, 0.1217], ["O", 0.0823, 0.4699, 0.4176], ["O", 0.5008, 0.1614, 0.5275], ["O", 0.0648, 0.2786, 0.6188], ["O", 0.2709, 0.6597, 0.4763], ["Hf", 0.4915, 0.4007, 0.1983], ["O", 0.109, 0.7884, 0.7642], ["O", 0.682, 0.7102, 0.2857], ["Hf", 0.6239, 0.0136, 0.5198], ["Hf", 0.0876, 0.2727, 0.0157], ["O", 0.8972, 0.8599, 0.7797], ["O", 0.6533, 0.4232, 0.0994], ["O", 0.651, 0.9024, 0.7363], ["O", 0.4196, 0.8242, 0.3253], ["O", 0.4566, 0.913, 0.5779], ["O", 0.1904, 0.2504, 0.4123], ["O", 0.0014, 0.1217, 0.96], ["O", 0.0623, 0.0659, 0.5068], ["O", 0.3222, 0.0529, 0.3977], ["Hf", 0.1611, 0.3933, 0.276], ["O", 0.5839, 0.4996, 0.3149], ["Hf", 0.8616, 0.2343, 0.6218], ["Hf", 0.5098, 0.676, 0.3209], ["O", 0.3356, 0.3783, 0.2974], ["Hf", 0.7407, 0.5355, 0.228], ["O", 0.9118, 0.0754, 0.2721], ["Hf", 0.2725, 0.5639, 0.0749], ["O", 0.0577, 0.2633, 0.2071], ["O", 0.5159, 0.4734, 0.7015], ["O", 0.6775, 0.3107, 0.6355], ["Hf", 0.6002, 0.0796, 0.1825], ["O", 0.7899, 0.0316, 0.8859], ["O", 0.3969, 0.6985, 0.7041], ["Hf", 0.7962, 0.814, 0.14], ["O", 0.9031, 0.2732, 0.4538], ["O", 0.8143, 0.3895, 0.2994], ["O", 0.6258, 0.0338, 0.3535], ["O", 0.0943, 0.3612, 0.8605], ["O", 0.9773, 0.6559, 0.5105], ["O", 0.8957, 0.3269, 0.0573], ["O", 0.5529, 0.6085, 0.9458], ["Hf", 0.0021, 0.7556, 0.9156], ["O", 0.504, 0.2327, 0.27], ["O", 0.2526, 0.171, 0.6224], ["Hf", 0.3971, 0.155, 0.9248], ["O", 0.4832, 0.122, 0.7512], ["O", 0.3997, 0.413, 0.0483], ["Si", 0.136, 0.188, 0.53], ["O", 0.2131, 0.9175, 0.6048], ["O", 0.9683, 0.082, 0.7269], ["Si", 0.7627, 0.9019, 0.8285], ["O", 0.9492, 0.8423, 0.0573]]}, "structure_after_r2scan": {"lattice_angstrom": [[10.948, 0.024, -0.081], [0.024, 11.472, 0.097], [-0.081, 0.097, 11.194]], "sites_fractional": [["Hf", 0.7139, 0.4881, 0.6675], ["O", 0.8798, 0.4228, 0.6368], ["O", 0.3204, 0.5413, 0.8889], ["O", 0.3106, 0.0138, 0.8486], ["Hf", 0.3049, 0.8963, 0.4359], ["Hf", 0.7237, 0.631, 0.9131], ["Hf", 0.382, 0.2225, 0.4002], ["Hf", 0.3782, 0.5408, 0.5722], ["O", 0.9085, 0.6242, 0.8793], ["O", 0.6866, 0.942, 0.1318], ["O", 0.6821, 0.6577, 0.7267], ["Hf", 0.111, 0.6554, 0.3814], ["O", 0.3902, 0.3644, 0.5343], ["O", 0.139, 0.8439, 0.3629], ["O", 0.1644, 0.4222, 0.09], ["Hf", 0.9898, 0.9593, 0.3713], ["Hf", 0.3485, 0.0252, 0.685], ["O", 0.7638, 0.0939, 0.5824], ["Hf", 0.7402, 0.3141, 0.9746], ["O", 0.7791, 0.642, 0.0863], ["O", 0.8965, 0.6101, 0.3196], ["O", 0.6751, 0.8253, 0.5111], ["O", 0.1654, 0.583, 0.2296], ["O", 0.4749, 0.0804, 0.0668], ["O", 0.2184, 0.5181, 0.6747], ["Hf", 0.563, 0.7636, 0.64], ["O", 0.9254, 0.8819, 0.5236], ["O", 0.7285, 0.8088, 0.9347], ["Hf", 0.8254, 0.7313, 0.446], ["Hf", 0.0295, 0.9265, 0.6612], ["Hf", 0.2384, 0.6584, 0.7847], ["O", 0.7152, 0.4559, 0.8557], ["O", 0.514, 0.6409, 0.5065], ["O", 0.2507, 0.2042, 0.0002], ["Hf", 0.486, 0.4538, 0.8937], ["Hf", 0.9078, 0.4634, 0.4574], ["O", 0.8332, 0.237, 0.827], ["Hf", 0.1914, 0.3481, 0.7265], ["O", 0.3596, 0.3156, 0.7928], ["O", 0.559, 0.2831, 0.9176], ["Hf", 0.8818, 0.2454, 0.2322], ["O", 0.1696, 0.6812, 0.9614], ["O", 0.8781, 0.8388, 0.3049], ["O", 0.7553, 0.567, 0.505], ["O", 0.4123, 0.5967, 0.1895], ["Si", 0.9021, 0.1126, 0.8604], ["Hf", 0.5018, 0.278, 0.6655], ["O", 0.7288, 0.198, 0.1287], ["O", 0.0854, 0.4726, 0.4171], ["O", 0.4988, 0.1573, 0.5292], ["O", 0.059, 0.2751, 0.6164], ["O", 0.2746, 0.6417, 0.4596], ["Hf", 0.4958, 0.4024, 0.2006], ["O", 0.1108, 0.7898, 0.7613], ["O", 0.6792, 0.7111, 0.2824], ["Hf", 0.6242, 0.0091, 0.5238], ["Hf", 0.0883, 0.2711, 0.0175], ["O", 0.8949, 0.8616, 0.7808], ["O", 0.6581, 0.4272, 0.1029], ["O", 0.6465, 0.9005, 0.7311], ["O", 0.422, 0.823, 0.3329], ["O", 0.4545, 0.9139, 0.5777], ["O", 0.1891, 0.2514, 0.4151], ["O", 0.9965, 0.1231, 0.9683], ["O", 0.0576, 0.0683, 0.5083], ["O", 0.321, 0.0564, 0.3879], ["Hf", 0.1586, 0.3956, 0.2741], ["O", 0.5877, 0.501, 0.3171], ["Hf", 0.8571, 0.2359, 0.6224], ["Hf", 0.5053, 0.6736, 0.3228], ["O", 0.3356, 0.3777, 0.2959], ["Hf", 0.7444, 0.5416, 0.2275], ["O", 0.9091, 0.081, 0.2822], ["Hf", 0.2704, 0.5601, 0.0705], ["O", 0.0638, 0.2589, 0.2096], ["O", 0.5154, 0.4686, 0.7003], ["O", 0.6779, 0.3143, 0.6343], ["Hf", 0.6062, 0.0818, 0.1859], ["O", 0.7855, 0.0279, 0.885], ["O", 0.3902, 0.6931, 0.6968], ["Hf", 0.7963, 0.8136, 0.1397], ["O", 0.89, 0.2782, 0.4518], ["O", 0.8383, 0.4055, 0.2914], ["O", 0.6218, 0.0308, 0.3569], ["O", 0.0909, 0.3547, 0.8581], ["O", 0.9844, 0.6594, 0.5133], ["O", 0.9008, 0.3292, 0.0606], ["O", 0.5486, 0.6043, 0.9431], ["Hf", 0.0031, 0.7567, 0.9137], ["O", 0.5092, 0.236, 0.2696], ["O", 0.2514, 0.1698, 0.6261], ["Hf", 0.4015, 0.1532, 0.9275], ["O", 0.4873, 0.1245, 0.7538], ["O", 0.4007, 0.4179, 0.0506], ["Si", 0.1336, 0.1867, 0.5307], ["O", 0.2141, 0.9234, 0.6037], ["O", 0.9703, 0.0807, 0.7339], ["Si", 0.7578, 0.9019, 0.8285], ["O", 0.9528, 0.8354, 0.0588]]}, "run_times": ["r²SCAN and HSE06 on the channel's crystal in our DFT code (8 atoms): 8 s on 16 vCPUs (Intel Xeon).", "melt, quench and vibrations of the glass with PET-MAD, 6 runs (99 atoms): 1,576 to 2,757 s each on 4 vCPUs (AMD EPYC).", "r²SCAN relaxation of the glass in our DFT code, 6 runs (99 atoms): 158 to 299 s each on 16 vCPUs (AMD EPYC, Intel Xeon).", "levels of the glass in our DFT code, once with HSE06 and twice with dielectric-dependent PBE0, 6 runs (99 atoms): 419 to 753 s each on 16 vCPUs (AMD EPYC, Intel Xeon).", "melt and quench of the insulator on the channel with PET-MAD, 10 runs (273 atoms): 605 to 1,688 s each on 16 vCPUs (AMD EPYC, Intel Xeon).", "r²SCAN relaxation of the stack in our DFT code, 10 runs (369 atoms): 255 to 599 s each on 16 vCPUs (Intel Xeon)."]}